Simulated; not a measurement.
{"formula": "HfZrC2", "space_group": "P4/mmm", "property": "electron–phonon coupling and superconductivity", "method": {"name": "Harmonic phonons and their coupling to the electrons by linear response in r²SCAN, without spin–orbit coupling, and then the isotropic Eliashberg equations, with an assumed μ* of 0.13, the conventional value (arXiv:cond-mat/9604124), which we take at the phonons' root mean square energy", "program": "dft", "known_error": "In our tests on 39 superconductors it gave 0.3 to 5.5 times the measured transition temperature, and typically 1.3 times, on 20 its λ was typically 1.5 times the value inferred from experiment, and a few metals that hardly superconduct, or don't, got transitions of up to 12 K."}, "notes": ["The mesh of phonons stands for a supercell 13 Å wide. The electrons' smearing of 0.4 eV, with which the phonons were calculated, can hide a weak charge-density wave. For the sums over the Fermi surface, the phonons and their coupling were interpolated onto a much denser mesh.", "A transition temperature of zero means that none was found down to 0.1 K."], "values": {"electron_phonon_coupling_lambda": 0.19, "lambda_by_the_element_that_moves": {"Hf": 0.04, "Zr": 0.03, "C": 0.12}, "three_lowest_branches_share_of_lambda_percent": 20, "most_strongly_coupled_share_of_the_zone_that_gives_half_of_lambda_percent": 10, "superconducting_temperature_K": 0.0, "superconducting_temperature_at_other_mu_star_K": {"0.10": 0, "0.16": 0}, "superconducting_temperature_anisotropic_K": 0.0, "sommerfeld_coefficient_with_phonon_enhancement_mJ_per_K2_per_mol_of_formula_units": 1.3, "states_of_both_spins_at_fermi_level_per_eV_per_atom": 0.12, "plasma_energy_eV": 3.3, "root_mean_square_fermi_speed_1e6_m_per_s": 0.67, "coupling_weighted_logarithmic_mean_phonon_energy_meV": 40, "coupling_weighted_root_mean_square_phonon_energy_meV": 51, "lambda_times_mean_square_phonon_energy_meV2": 490, "phonon_energy_below_which_half_of_lambda_lies_meV": 56, "highest_phonon_energy_meV": 86}, "structure": {"cell": {"a": 3.306, "c": 4.676}, "sites": [["Hf", "1a", 0, 0, 0], ["Zr", "1d", 0.5, 0.5, 0.5], ["C", "1b", 0, 0, 0.5], ["C", "1c", 0.5, 0.5, 0]], "relaxed_in": "r²SCAN", "starting_structure": "a calculated one from the Materials Project"}, "ground_state": {"method": "r²SCAN", "program": "dft", "energy_above_hull_meV_per_atom": 5, "magnetic_order": "none"}, "notes_on_the_results": {"notes": ["With an eighth of the points on the mesh for the Fermi surface, λ comes out 2% higher. The full mesh's density of states is within 3% of the converged one. The phonons' own mesh wasn't refined."]}, "run_times": {"this_property": ["r²SCAN single point (4 atoms, 245 k-points): 3 s on 4 vCPUs (AMD EPYC 9R45).", "r²SCAN relaxation, 2 runs (4 atoms, 4 steps): 8 s (720 k-points) and 30 s (3,920 k-points) on 4 vCPUs (Intel Xeon).", "r²SCAN DFPT electron–phonon coupling with its ground state, Boltzmann resistivity and Eliashberg equations (4 atoms, 864 k-points, 32-point q-mesh, 10,976-point fine k- and q-mesh): 5.2 min on 16 vCPUs (AMD EPYC).", "Together these used 86 vCPU-minutes."]}}